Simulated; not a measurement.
{"material": "amorphous Zn₃₈Sn₃₂In₃₀ oxide", "family": "amorphous oxide semiconductors", "design": {"base": "Sn", "second": "In", "second_percent": 30, "third": "Zn", "third_percent": 38, "fourth": null, "fourth_percent": 0}, "nominal_atomic_percent": {"In": 12.15, "O": 59.51, "Sn": 12.96, "Zn": 15.38}, "method": "One cell of this glass, which learned potentials quenched from the melt and DFT then relaxed. One cell's values scatter about the glass's. Springs kept the hot anions from pairing. So fast a quench leaves more disorder than a real glass has, and the composition may really crystallise or unmix. VASP then calculated the cells in r²SCAN+rVV10 at one k-point, without spin. A cell counts as relaxed if no force is over 0.15 eV/Å. A learned potential proposes how the ions follow a strain or a field, and directions in which it slides are pinned. That can leave one cell's modulus a fifth too high. The moduli are Voigt's averages, an upper bound. Neighbours are counted within 1.32 times the cation's usual distance to its three nearest anions, and their means are over the cations. The mean bond length averages each kind of bond's median. The formation energy is from the elements' crystals and molecules, whose runs had their own cutoff and k-meshes, with no correction. The electrons' responses are plain r²SCAN's. The spectrum is of independent electrons on a finer mesh, with the empty bands raised by HSE06's shift. Tauc's line is fitted where α is 30,000 to 200,000 per cm, and no gap is given where it ends well below the cells' lowest transitions. The index is at 633 nm, from ε∞ in a finite field, with that spectrum's dispersion.", "check_against_measurements": {"summary": "Against measurements on dense films and bulk glasses of oxides and oxynitrides, this method's mean error, and its root-mean-square error in a change, were: density 1% low and 5% (45 cases); Young's modulus 18% low and 21% (29 cases); index 1% high and 3% (34 cases); dielectric constant κ 3% low and 37% (76 cases); Tauc gap 13% low and 23% (31 cases, and 1 with no value). Over amorphous materials of all sorts, they were 1% high and 2% for 50 bond lengths, and 1% high and 13% for 53 coordination numbers. No formation energy or thermal conductivity was compared.", "properties": {"density": {"bar": "met", "least_change_taken_as_resolved": "12%"}, "Young's modulus": {"bar": "missed, with an error in a change of 21% (23% among films), against a bar of 11% and 64% for predicting no change", "least_change_taken_as_resolved": "26%"}, "refractive index": {"bar": "missed, with an error in a change of 4.1% among films, against a bar of 3.5% and 19% for predicting no change", "least_change_taken_as_resolved": "7%"}, "dielectric constant κ": {"bar": "missed, with an error in a change of 37% (45% among films), against a bar of 15% and 90% for predicting no change", "least_change_taken_as_resolved": "57%"}, "mean bond length": {"bar": "missed, with an error in a change of 2.7% among films, against a bar of 2% and 22% for predicting no change", "least_change_taken_as_resolved": "4%"}, "mean coordination number": {"bar": "missed, with an error in a change of 13% (15% among films), against a bar of 10% and 69% for predicting no change", "least_change_taken_as_resolved": "17%"}}}, "atoms_in_the_cell": {"In": 12, "O": 60, "Sn": 13, "Zn": 16}, "density_g_per_cm3": 6.483, "youngs_modulus_gpa": 102.347, "mean_coordination": 5.171, "mean_bond_length_angstrom": 2.073, "formation_energy_ev_per_atom": -1.709, "bulk_modulus_gpa": 106.401, "shear_modulus_gpa": 38.198, "failures": [], "structure_from_the_learned_potential": {"cubic_cell_side_angstrom": 10.829, "positions_angstrom": {"In": [[6.121, 1.723, 6.02], [1.123, 0.168, 3.3], [9.907, 4.185, 4.839], [2.119, 1.989, 5.57], [2.578, 5.543, 4.668], [10.672, 6.807, 7.284], [3.423, 3.065, 2.579], [10.663, 9.137, 1.021], [6.336, 8.529, 4.218], [0.841, 0.207, 8.623], [8.616, 0.82, 3.23], [6.51, 2.343, 9.287]], "O": [[9.491, 7.977, 2.392], [0.45, 5.736, 5.302], [10.185, 4.894, 8.016], [3.149, 10.504, 2.342], [0.116, 2.032, 9.486], [6.79, 0.731, 4.261], [6.086, 3.845, 5.571], [4.971, 9.675, 10.784], [1.285, 7.887, 0.173], [6.259, 8.057, 8.544], [2.843, 7.517, 5.302], [3.745, 7.416, 2.199], [9.96, 0.028, 4.555], [1.218, 5.251, 10.744], [9.696, 5.403, 3.076], [7.97, 0.951, 1.265], [1.756, 6.683, 8.082], [2.305, 3.56, 8.924], [2.384, 2.024, 0.773], [10.647, 8.143, 5.455], [6.908, 6.911, 3.029], [0.987, 9.095, 7.872], [6.173, 6.706, 0.437], [4.224, 1.517, 4.857], [8.31, 8.704, 0.209], [5.134, 2.712, 7.681], [2.311, 10.278, 10.055], [7.672, 8.947, 5.669], [3.58, 4.593, 1.149], [3.642, 6.894, 10.154], [3.775, 8.947, 7.896], [6.878, 4.305, 2.38], [1.734, 2.275, 3.563], [8.771, 5.48, 0.431], [7.745, 2.472, 7.334], [9.128, 8.213, 7.695], [1.06, 8.764, 3.002], [5.502, 10.782, 6.997], [9.018, 2.836, 3.49], [10.494, 0.279, 1.811], [8.209, 5.346, 5.352], [9.766, 0.133, 7.493], [0.074, 2.81, 6.144], [7.188, 10.798, 9.436], [1.528, 5.971, 2.87], [6.124, 9.619, 2.354], [4.46, 5.796, 7.807], [5.74, 4.273, 10.018], [2.618, 4.032, 6.166], [7.483, 5.687, 8.285], [10.404, 3.008, 1.058], [4.524, 9.521, 4.547], [10.15, 10.378, 10.122], [4.696, 1.109, 9.709], [1.981, 10.565, 5.184], [4.839, 1.626, 1.828], [4.321, 4.732, 3.802], [2.402, 1.041, 7.425], [5.853, 6.857, 5.537], [8.331, 2.88, 10.192]], "Sn": [[9.578, 1.353, 0.106], [1.236, 3.308, 10.664], [7.998, 7.095, 1.328], [6.38, 5.267, 4.191], [2.466, 6.336, 1.093], [4.982, 0.301, 3.352], [10.809, 7.064, 3.64], [5.78, 6.191, 9.31], [2.306, 8.316, 9.25], [9.445, 9.636, 6.063], [8.86, 4.044, 1.867], [3.614, 0.418, 0.477], [5.442, 9.933, 8.782]], "Zn": [[1.004, 4.022, 7.461], [2.853, 5.402, 9.023], [3.749, 10.534, 6.205], [5.515, 4.681, 1.055], [7.527, 4.364, 6.88], [3.005, 8.622, 3.493], [7.003, 10.221, 0.611], [4.279, 7.409, 6.661], [3.539, 2.11, 8.521], [5.06, 8.195, 1.159], [8.872, 4.702, 9.436], [8.665, 9.435, 9.159], [7.386, 7.387, 6.971], [9.532, 1.975, 7.156], [4.509, 4.224, 6.661], [1.634, 8.857, 6.043]]}}, "structure_relaxed_by_dft": {"cubic_cell_side_angstrom": 10.807, "positions_angstrom": {"In": [[6.117, 1.728, 6.015], [1.114, 0.165, 3.291], [9.887, 4.161, 4.822], [2.114, 1.984, 5.557], [2.577, 5.529, 4.652], [10.646, 6.776, 7.255], [3.412, 3.061, 2.578], [10.635, 9.116, 1.017], [6.321, 8.513, 4.213], [0.835, 0.203, 8.6], [8.592, 0.805, 3.228], [6.498, 2.352, 9.279]], "O": [[9.46, 7.971, 2.399], [0.454, 5.71, 5.294], [10.157, 4.868, 7.985], [3.14, 10.484, 2.339], [0.081, 2.045, 9.426], [6.775, 0.733, 4.26], [6.084, 3.836, 5.564], [4.953, 9.647, 10.759], [1.283, 7.877, 0.169], [6.253, 8.052, 8.529], [2.838, 7.495, 5.289], [3.73, 7.391, 2.197], [9.948, 10.805, 4.524], [1.188, 5.243, 10.72], [9.673, 5.385, 3.054], [7.943, 0.954, 1.266], [1.742, 6.659, 8.072], [2.298, 3.55, 8.905], [2.36, 2.003, 0.763], [10.612, 8.114, 5.434], [6.889, 6.896, 3.027], [0.982, 9.072, 7.841], [6.158, 6.684, 0.443], [4.21, 1.527, 4.845], [8.284, 8.686, 0.205], [5.123, 2.696, 7.669], [2.305, 10.259, 10.027], [7.658, 8.932, 5.656], [3.552, 4.573, 1.133], [3.639, 6.886, 10.127], [3.768, 8.944, 7.873], [6.86, 4.291, 2.374], [1.719, 2.277, 3.546], [8.763, 5.477, 0.428], [7.74, 2.478, 7.358], [9.12, 8.184, 7.684], [1.058, 8.738, 2.988], [5.508, 10.759, 6.977], [8.996, 2.818, 3.475], [10.473, 0.281, 1.794], [8.209, 5.346, 5.342], [9.748, 0.144, 7.473], [0.085, 2.79, 6.123], [7.189, 10.789, 9.414], [1.52, 5.944, 2.855], [6.115, 9.603, 2.353], [4.458, 5.793, 7.79], [5.721, 4.267, 9.991], [2.625, 4.019, 6.145], [7.472, 5.692, 8.278], [10.396, 2.993, 1.056], [4.51, 9.5, 4.544], [10.132, 10.351, 10.096], [4.697, 1.114, 9.702], [1.97, 10.547, 5.17], [4.83, 1.627, 1.82], [4.322, 4.722, 3.781], [2.395, 1.029, 7.409], [5.845, 6.843, 5.527], [8.302, 2.898, 10.223]], "Sn": [[9.553, 1.345, 0.106], [1.227, 3.302, 10.635], [7.981, 7.078, 1.332], [6.369, 5.254, 4.183], [2.451, 6.323, 1.08], [4.968, 0.309, 3.353], [10.783, 7.044, 3.626], [5.769, 6.189, 9.297], [2.302, 8.301, 9.222], [9.431, 9.621, 6.055], [8.831, 4.016, 1.844], [3.606, 0.416, 0.476], [5.439, 9.922, 8.764]], "Zn": [[1.012, 4.01, 7.432], [2.857, 5.383, 8.989], [3.736, 10.505, 6.209], [5.494, 4.673, 1.054], [7.528, 4.365, 6.876], [3.003, 8.611, 3.483], [6.975, 10.206, 0.609], [4.274, 7.407, 6.645], [3.529, 2.096, 8.511], [5.056, 8.171, 1.166], [8.865, 4.702, 9.419], [8.645, 9.401, 9.137], [7.377, 7.367, 6.954], [9.551, 2.019, 7.249], [4.507, 4.216, 6.663], [1.627, 8.835, 6.011]]}}, "run_times": ["melt and quench on the learned potential PET-MAD-S 1.6 (with VASP's single points, to correct its pressure), 6 runs (99 to 101 atoms): 2,324 to 6,703 s each on 16 vCPUs (AMD EPYC, Intel Xeon).", "r²SCAN+rVV10 relaxation in VASP, 6 runs (99 to 101 atoms): 643 to 3,140 s each on 16 vCPUs (AMD EPYC, Intel Xeon).", "r²SCAN response to a field in VASP, 4 runs (99 to 101 atoms): 2,494 to 3,833 s each on 16 vCPUs (AMD EPYC).", "r²SCAN+rVV10 force constants in VASP, 4 runs (99 to 101 atoms): 1,637 to 6,080 s each on 16 vCPUs (AMD EPYC, Intel Xeon).", "r²SCAN+rVV10 elastic constants in VASP, 6 runs (99 to 101 atoms): 3,111 to 7,269 s each on 16 vCPUs (AMD EPYC, Intel Xeon).", "HSE06 levels in VASP, 4 runs (99 to 101 atoms): 302 to 490 s each on 16 vCPUs (AMD EPYC).", "r²SCAN optical spectrum in VASP, 4 runs (99 to 101 atoms): 1,881 to 4,270 s each on 16 vCPUs (AMD EPYC)."]}